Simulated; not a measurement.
{"formula": "Sc4PdZnAl2", "space_group": "R-3m", "property": "plasma frequency and Fermi velocity", "method": {"name": "r²SCAN", "program": "The DFT code and BoltzTraP2 26.3.1", "known_error": "In our tests on 28 metals, its plasma frequencies missed the measured ones by 13% in the median and were mostly too high, most of all in the magnets Fe and FeSn, at 1.7 and 2.6 times the measured."}, "notes": ["BoltzTraP2 interpolated the bands from 1030 irreducible k-points. The sums over the Fermi surface are at 300 K, without spin–orbit coupling. The plasma frequency is Drude's, unscreened. All electrons are taken to have one mean free path λ, which isn't calculated. Correlations that make electrons heavier are left out."], "values": {"plasma_frequency_eV": 3.23, "rms_fermi_velocity_1e5_m_per_s": 4.09, "resistivity_times_mean_free_path_1e-16_ohm_m2": 20.1, "lowest_plasma_frequency_eV": 3.19, "highest_plasma_frequency_eV": 3.25, "resistivity_times_mean_free_path_along_best_axis_1e-16_ohm_m2": 19.8, "resistivity_times_mean_free_path_along_worst_axis_1e-16_ohm_m2": 20.7}, "structure": {"cell": {"a": 4.75, "c": 23.229}, "sites": [["Sc", "6c", 0, 0, 0.1242], ["Sc", "6c", 0, 0, 0.3744], ["Pd", "3a", 0, 0, 0], ["Zn", "3b", 0, 0, 0.5], ["Al", "6c", 0, 0, 0.2491]], "relaxed_in": "r²SCAN", "starting_structure": "a calculated one from the Alexandria database"}, "ground_state": {"method": "r²SCAN", "program": "dft", "energy_above_hull_meV_per_atom": 35, "magnetic_order": "none"}, "notes_on_the_results": {"notes": ["The plasma frequency is 3.25 eV in the ab plane and 3.19 along c, with a root mean square of 3.23. On their own k-mesh, these sums have 0.45 states per eV and atom at the Fermi level.", "The resistivity times λ is 19.8 × 10⁻¹⁶ Ω m² in the ab plane and 20.7 along c, with a harmonic mean of 20.1."]}, "run_times": {"this_property": ["r²SCAN single point with band energies, 2 runs (8 atoms, 338 k-points): 12 s (bands at 58 k-points) and 18 s (bands at 144 k-points) on 4 vCPUs (AMD EPYC).", "r²SCAN single point with band energies, 5 runs (8 atoms, 338 k-points): from 12 s (bands at 320 k-points) to 20 s (bands at 1,030 k-points) on 16 vCPUs (AMD EPYC), summing to 71 s.", "BoltzTraP2, band interpolation and Boltzmann transport, 4 runs (8 atoms, 6 bands): from 4 s (58 irreducible k-points) to 11 s (1,030 irreducible k-points) on 4 vCPUs (AMD EPYC), summing to 23 s.", "Together these used 22 vCPU-minutes."]}}